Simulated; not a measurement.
{"formula": "Ba3MgZn3", "space_group": "Cmcm", "property": "plasma frequency and Fermi velocity", "method": {"name": "r²SCAN", "program": "The DFT code and BoltzTraP2 26.3.1", "known_error": "In our tests on 28 metals, its plasma frequencies missed the measured ones by 13% in the median and were mostly too high, most of all in the magnets Fe and FeSn, at 1.7 and 2.6 times the measured."}, "notes": ["BoltzTraP2 interpolated the bands from 592 irreducible k-points. The sums over the Fermi surface are at 300 K, without spin–orbit coupling. The plasma frequency is Drude's, unscreened. All electrons are taken to have one mean free path λ, which isn't calculated. Correlations that make electrons heavier are left out.", "These are the figures of the magnetic order that is given, and can change much with that order."], "caution": "The crystal's structure or ground state is in some doubt; see the notes after the results.", "structure": {"cell": {"a": 4.859, "b": 12.397, "c": 15.451}, "sites": [["Ba", "4c", 0, 0.008, 0.25], ["Ba", "8f", 0, 0.2703, 0.6053], ["Mg", "4a", 0, 0, 0], ["Zn", "4c", 0, 0.3172, 0.25], ["Zn", "8f", 0, 0.4426, 0.0792]], "relaxed_in": "r²SCAN", "starting_structure": "a calculated one from the Alexandria database"}, "values": {"plasma_frequency_eV": 2.22, "rms_fermi_velocity_1e5_m_per_s": 3.06, "resistivity_times_mean_free_path_1e-16_ohm_m2": 32.8, "lowest_plasma_frequency_eV": 1.9, "highest_plasma_frequency_eV": 2.48, "resistivity_times_mean_free_path_along_best_axis_1e-16_ohm_m2": 26.8, "resistivity_times_mean_free_path_along_worst_axis_1e-16_ohm_m2": 41.5, "spin_polarisation_of_current_percent": 13}, "ground_state": {"method": "r²SCAN", "program": "dft", "energy_above_hull_meV_per_atom": 38, "magnetic_order": "ferromagnetic", "kind_of_order_is_decided_in_this_method": false}, "notes_on_the_results": {"notes": ["The plasma frequency is 2.48 eV along a, 2.22 along c and 1.90 along b, with a root mean square of 2.22.", "The resistivity times λ is 26.8 × 10⁻¹⁶ Ω m² along a, 33.2 along c and 41.5 along b, with a harmonic mean of 32.8.", "The mean plasma frequency is 1.67 eV for the majority spin and 1.46 eV for the minority spin, which add in squares. In these sums the two spins have 0.34 and 0.33 states per eV and atom, with root-mean-square velocities of 3.21 and 2.89 × 10⁵ m/s. With one relaxation time, the current's spin polarisation is 13%, in favour of the majority spin.", "The remaining notes are on the crystal's structure and ground state.", "The magnetic order is undecided, since a rougher run with opposed spins, which are slight within the atomic spheres, ended near or below parallel spins and wasn't followed up. DFT often gives a metal weak moments that the real one lacks, so this one's may not be real."]}, "run_times": {"this_property": ["r²SCAN single point with band energies, 7 runs (14 atoms, 192 k-points, spin-polarised): from 44 s (bands at 42 k-points) to 1.9 min (bands at 592 k-points) on 16 vCPUs (AMD EPYC), summing to 9.7 min.", "BoltzTraP2, band interpolation and Boltzmann transport, 4 runs (14 atoms): from 3 s (18 bands, 42 irreducible k-points) to 8 s (19 bands, 592 irreducible k-points) on 4 vCPUs (AMD EPYC), summing to 18 s.", "Together these used 2.6 vCPU-hours."]}}